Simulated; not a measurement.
{"material": "amorphous Al₀.₆Zr₀.₄O₁.₇ on monolayer MoSe₂", "family": "amorphous insulators on monolayer channels", "design": {"channel": "MoSe2", "host": "Al", "guest": "Zr", "share": 0.4, "nitrogen": 0}, "what": "one periodic stack of amorphous Al₀.₆Zr₀.₄O₁.₇ and monolayer MoSe₂, with two interfaces", "formula": "Al30Mo12Zr20H8O89Se24", "method": "A stack is periodic, with one perfect trigonal prismatic sheet of 12 formula units between the two faces of a film of the insulator. The film was melted and quenched alone by the learned potential PET-MAD, with every mass set to 25 u, and four hydrogens on each face, which extra anions balance (two H₂O in an oxide). Restraints kept it within 21 Å, the anions apart, and each hydrogen on an anion near its face. That potential, with D3's dispersion, laid the sheet on the film and set the stack's height. Then r²SCAN+rVV10 relaxed its atoms for up to about eight steps at Γ, and r²SCAN at one other k-point lined up the sheet and the film's middle by the potentials at their atoms. The insulator's edges are medians over 6 cells of the glass alone, which PET-MAD quenched and r²SCAN relaxed. They are from PBE0 with 1/ε∞ of exact exchange, in one snapshot of PET-MAD's zero-point and 300 K vibrations. The sheet is cut from the 2H crystal, as r²SCAN+rVV10 relaxes that. Its edges are the free sheet's in HSE06, each moved as spin–orbit coupling moves r²SCAN's. The code is our DFT code, but for the crystal, the spin–orbit shifts and the glass's ε∞, which are VASP's.", "check_against_measurements": {"summary": "This method failed its check, against 20 barriers for holes by photoemission on MoS₂ and WS₂ of one or more layers. A change of insulator was 1.31 eV off (root mean square), where 0.5 was allowed and predicting no change gives 1.28. The values were 1.0 eV off, and the worst, one each of TiO₂ and ZnO, 2.5 eV. Three changes of channel on silica were 0.95 eV off, against 0.57. Six conduction edges by internal photoemission were from 0.4 eV too low to 1.4 eV too high. These figures are from before hydrogen was tethered to the anions in the melt. The channel's gap, which the barrier for electrons subtracts, is unchecked, as are the density, the permittivity and the bonds.", "properties": {}}, "caveats": ["The barriers rest on the dipoles of the film's faces, which the potential and the assumed amount of hydrogen set, and the standard errors leave that out. The potential feels no long-range field, and nothing keeps a film unpolarised. So a stack's barriers are for the film's middle, between faces whose own can differ by 2 eV. An insulator that is grown on a sheet may meet it quite differently, and its screening of the sheet's gap isn't included.", "A stack has a gap if r²SCAN gives it over 0.3 eV at its one k-point. The others are averaged in, and the mean is unsound if they are the majority.", "By our own rule, a cell is partly crystallised if its cations' strongest Bragg peak is over half a perfect crystal's. Glassy ones have 0.15 to 0.4 of it, and some lie between.", "The hybrid's gaps of these glasses can miss those of real films by about 2 eV either way. Silica's is 9.9 eV against a measured 8.9 (Afanas'ev and Stesmans, 2000).", "The quick quench leaves defects in some films, such as molecules of water, or silicon with under four anions."], "this_stack": {"electron_barrier_ev": 1.799, "hole_barrier_ev": 3.04, "r2scan_gap_at_one_k_point_ev": 2.004}, "mean_of_all_stacks": {"electron_barrier_ev": 1.943, "hole_barrier_ev": 2.895, "percent_with_a_gap": 100.0}, "partly_crystallised": false, "strongest_bragg_peak_of_the_cations": 0.258, "closest_pair_across_without_hydrogen": {"atoms": "Se–O", "angstrom": 2.98}, "hydrogens_on_no_anion": 0, "oxygens_with_two_or_more_hydrogens": 0, "quench_ps": 14.4, "structure_from_learned_potential": {"lattice_angstrom": [[11.46, 0.0, 0.0], [-5.73, 9.924, 0.0], [0.0, 0.0, 25.873]], "sites_fractional": [["Mo", 0.1566, 0.6716, 0.067], ["Se", 0.822, 0.3381, 0.002], ["Se", 0.8227, 0.3382, 0.1305], ["Mo", 0.322, 0.0044, 0.0667], ["Se", 0.9909, 0.6708, 0.0031], ["Se", 0.9887, 0.6716, 0.1305], ["Mo", 0.1552, 0.171, 0.0661], ["Se", 0.8218, 0.8369, 0.0016], ["Se", 0.8214, 0.8379, 0.1286], ["Mo", 0.3215, 0.5045, 0.0667], ["Se", 0.9892, 0.1715, 0.0017], ["Se", 0.9879, 0.1705, 0.1297], ["Mo", 0.4888, 0.8397, 0.0671], ["Se", 0.1558, 0.505, 0.0025], ["Se", 0.1543, 0.5034, 0.1305], ["Mo", 0.4875, 0.3368, 0.0668], ["Se", 0.156, 0.0046, 0.0023], ["Se", 0.1545, 0.0043, 0.1302], ["Mo", 0.6541, 0.6711, 0.066], ["Se", 0.3222, 0.3384, 0.0025], ["Se", 0.3209, 0.3371, 0.1305], ["Mo", 0.8217, 0.0051, 0.0654], ["Se", 0.4872, 0.6732, 0.0036], ["Se", 0.489, 0.6718, 0.1306], ["Mo", 0.6561, 0.1719, 0.0665], ["Se", 0.3223, 0.838, 0.0029], ["Se", 0.3221, 0.839, 0.131], ["Mo", 0.8228, 0.5039, 0.0664], ["Se", 0.4885, 0.171, 0.0029], ["Se", 0.4891, 0.1711, 0.1306], ["Mo", 0.9895, 0.8378, 0.066], ["Se", 0.6541, 0.5032, 0.0033], ["Se", 0.6555, 0.5048, 0.1303], ["Mo", 0.9882, 0.3376, 0.066], ["Se", 0.6545, 0.0049, 0.002], ["Se", 0.6572, 0.0061, 0.1305], ["Zr", 0.3638, 0.891, 0.6696], ["O", 0.7575, 0.3237, 0.7862], ["O", 0.2417, 0.1309, 0.476], ["O", 0.8276, 0.5794, 0.9051], ["O", 0.5437, 0.8098, 0.7576], ["O", 0.5296, 0.5084, 0.3491], ["O", 0.2194, 0.4734, 0.5015], ["Al", 0.5654, 0.7586, 0.4169], ["O", 0.7766, 0.5229, 0.7169], ["O", 0.6594, 0.6538, 0.7341], ["Al", 0.6063, 0.0131, 0.3795], ["O", 0.8203, 0.2953, 0.6862], ["Al", 0.0656, 0.8318, 0.3795], ["O", 0.5826, 0.99, 0.523], ["O", 0.2745, 0.3216, 0.4052], ["Zr", 0.5766, 0.5535, 0.4878], ["O", 0.7593, 0.7355, 0.8293], ["O", 0.3177, 0.9529, 0.4608], ["O", 0.9055, 0.8898, 0.244], ["O", 0.8437, 0.3069, 0.4189], ["O", 0.4156, 0.2108, 0.3557], ["O", 0.9589, 0.0645, 0.5853], ["Al", 0.9857, 0.2062, 0.5501], ["O", 0.0662, 0.3409, 0.4201], ["Zr", 0.52, 0.9971, 0.7899], ["O", 0.6851, 0.8647, 0.5645], ["O", 0.0672, 0.0299, 0.6643], ["Zr", 0.03, 0.1363, 0.7364], ["O", 0.0337, 0.8278, 0.455], ["O", 0.3696, 0.1549, 0.5676], ["O", 0.5619, 0.8784, 0.8499], ["Al", 0.1756, 0.9524, 0.4893], ["O", 0.9264, 0.6224, 0.8074], ["O", 0.8182, 0.4814, 0.4857], ["Al", 0.9226, 0.6473, 0.4549], ["Al", 0.0324, 0.7926, 0.5976], ["O", 0.4459, 0.3508, 0.7183], ["O", 0.984, 0.076, 0.4181], ["O", 0.8684, 0.1361, 0.4972], ["O", 0.9526, 0.6408, 0.3877], ["Zr", 0.8329, 0.2195, 0.8335], ["O", 0.9165, 0.3892, 0.8735], ["O", 0.2591, 0.5825, 0.5948], ["O", 0.7349, 0.0685, 0.7668], ["O", 0.0218, 0.5037, 0.7428], ["O", 0.1885, 0.1063, 0.7507], ["Al", 0.9094, 0.1889, 0.4275], ["O", 0.5294, 0.5907, 0.9001], ["Zr", 0.468, 0.8036, 0.5695], ["O", 0.7144, 0.4257, 0.3675], ["Al", 0.8859, 0.96, 0.641], ["Al", 0.807, 0.5039, 0.5526], ["Al", 0.8263, 0.2928, 0.6176], ["O", 0.8337, 0.0496, 0.8576], ["O", 0.6741, 0.7808, 0.3663], ["O", 0.1601, 0.2572, 0.5469], ["Al", 0.6046, 0.2799, 0.8222], ["O", 0.1194, 0.9327, 0.554], ["Zr", 0.1338, 0.6985, 0.7806], ["O", 0.6962, 0.1206, 0.6183], ["Al", 0.7274, 0.1054, 0.6942], ["Zr", 0.6786, 0.3187, 0.4345], ["Al", 0.2444, 0.4513, 0.4332], ["Zr", 0.3247, 0.4544, 0.5717], ["O", 0.1807, 0.3442, 0.7184], ["O", 0.7745, 0.0544, 0.3849], ["O", 0.4316, 0.3929, 0.5275], ["Zr", 0.736, 0.904, 0.809], ["O", 0.8865, 0.8, 0.6152], ["Zr", 0.5526, 0.1242, 0.567], ["Al", 0.3644, 0.1768, 0.7395], ["O", 0.2658, 0.7279, 0.7148], ["O", 0.5002, 0.6366, 0.5455], ["O", 0.1747, 0.0172, 0.3836], ["Al", 0.563, 0.721, 0.6977], ["Zr", 0.8569, 0.7246, 0.7632], ["O", 0.002, 0.2642, 0.7862], ["O", 0.4858, 0.8537, 0.4086], ["Zr", 0.1825, 0.127, 0.5932], ["Al", 0.4095, 0.239, 0.5042], ["O", 0.0872, 0.8294, 0.3031], ["Al", 0.8033, 0.4524, 0.306], ["O", 0.981, 0.6261, 0.5698], ["O", 0.7116, 0.5857, 0.5506], ["O", 0.4772, 0.7922, 0.6465], ["O", 0.814, 0.6169, 0.2937], ["O", 0.7191, 0.8321, 0.6639], ["Al", 0.8286, 0.9258, 0.3942], ["O", 0.4663, 0.1585, 0.7848], ["Al", 0.938, 0.5501, 0.8691], ["O", 0.0635, 0.8174, 0.7445], ["Al", 0.6102, 0.482, 0.737], ["Zr", 0.3654, 0.0337, 0.3821], ["O", 0.6249, 0.138, 0.8483], ["Zr", 0.284, 0.7573, 0.4395], ["O", 0.9098, 0.8405, 0.3575], ["Al", 0.3668, 0.6875, 0.7579], ["O", 0.7126, 0.8666, 0.457], ["O", 0.6106, 0.4426, 0.803], ["Zr", 0.0173, 0.4856, 0.3902], ["O", 0.4009, 0.58, 0.7198], ["O", 0.1155, 0.6702, 0.8653], ["Zr", 0.1279, 0.5626, 0.5396], ["Al", 0.8459, 0.4201, 0.7329], ["O", 0.1506, 0.8419, 0.648], ["O", 0.504, 0.0051, 0.3251], ["Al", 0.3501, 0.4232, 0.6888], ["O", 0.5111, 0.5605, 0.6416], ["Zr", 0.6738, 0.7001, 0.6014], ["O", 0.3276, 0.0494, 0.6928], ["O", 0.9713, 0.3432, 0.5769], ["O", 0.5816, 0.3361, 0.8852], ["O", 0.2313, 0.5706, 0.7959], ["O", 0.2848, 0.3178, 0.6316], ["O", 0.5176, 0.3735, 0.4429], ["Al", 0.1603, 0.1434, 0.4172], ["Al", 0.1187, 0.4261, 0.7599], ["Al", 0.9235, 0.7946, 0.2898], ["O", 0.5613, 0.2285, 0.5026], ["O", 0.7304, 0.3519, 0.5863], ["O", 0.9566, 0.4604, 0.3193], ["Al", 0.4362, 0.3588, 0.381], ["O", 0.3309, 0.847, 0.798], ["O", 0.8798, 0.091, 0.6821], ["O", 0.4077, 0.9421, 0.5944], ["O", 0.5685, 0.124, 0.4121], ["O", 0.4558, 0.5969, 0.4417], ["Zr", 0.6652, 0.5534, 0.8705], ["Al", 0.7266, 0.9714, 0.5103], ["O", 0.7012, 0.327, 0.2631], ["O", 0.7508, 0.6386, 0.4427], ["Al", 0.1473, 0.9526, 0.6994], ["O", 0.2234, 0.8219, 0.3779], ["O", 0.2305, 0.5803, 0.398], ["O", 0.5436, 0.0234, 0.7074], ["O", 0.8979, 0.9295, 0.7607], ["O", 0.3021, 0.7421, 0.5186], ["Zr", 0.7206, 0.6193, 0.3636], ["O", 0.0765, 0.6139, 0.4657], ["H", 0.8216, 0.8611, 0.2268], ["H", 0.1222, 0.7718, 0.2937], ["H", 0.5457, 0.0834, 0.3026], ["H", 0.6178, 0.3232, 0.2547], ["H", 0.5876, 0.9329, 0.8808], ["H", 0.503, 0.6557, 0.8912], ["H", 0.1837, 0.6533, 0.8789], ["H", 0.5953, 0.2958, 0.9155]]}, "structure_after_r2scan": {"lattice_angstrom": [[11.46, 0.0, 0.0], [-5.73, 9.924, 0.0], [0.0, 0.0, 25.873]], "sites_fractional": [["Mo", 0.131, 0.6929, 0.067], ["Se", 0.797, 0.3598, 0.0018], ["Se", 0.798, 0.3593, 0.1306], ["Mo", 0.2961, 0.0253, 0.0666], ["Se", 0.9659, 0.6937, 0.003], ["Se", 0.9639, 0.6932, 0.1312], ["Mo", 0.1304, 0.1926, 0.0658], ["Se", 0.7972, 0.8587, 0.0011], ["Se", 0.7948, 0.8589, 0.1288], ["Mo", 0.2969, 0.5258, 0.0659], ["Se", 0.964, 0.1931, 0.0011], ["Se", 0.9632, 0.192, 0.1298], ["Mo", 0.4638, 0.86, 0.0664], ["Se", 0.1302, 0.5268, 0.0019], ["Se", 0.13, 0.5246, 0.1304], ["Mo", 0.4633, 0.3591, 0.0661], ["Se", 0.1302, 0.0253, 0.0019], ["Se", 0.1296, 0.0263, 0.1307], ["Mo", 0.6293, 0.6919, 0.0652], ["Se", 0.2974, 0.3595, 0.0015], ["Se", 0.2966, 0.3591, 0.1302], ["Mo", 0.7969, 0.0263, 0.0652], ["Se", 0.4625, 0.6937, 0.0019], ["Se", 0.4637, 0.6923, 0.1301], ["Mo", 0.6311, 0.1931, 0.0663], ["Se", 0.2965, 0.859, 0.0023], ["Se", 0.2977, 0.8598, 0.1311], ["Mo", 0.7982, 0.5261, 0.0665], ["Se", 0.4627, 0.1913, 0.0027], ["Se", 0.4639, 0.1929, 0.1306], ["Mo", 0.9639, 0.8596, 0.0664], ["Se", 0.6316, 0.5247, 0.0022], ["Se", 0.6304, 0.5264, 0.1302], ["Mo", 0.9633, 0.3589, 0.0658], ["Se", 0.6297, 0.0263, 0.0015], ["Se", 0.6316, 0.0267, 0.1303], ["Zr", 0.3699, 0.8848, 0.67], ["O", 0.7637, 0.3185, 0.7866], ["O", 0.2496, 0.1256, 0.4752], ["O", 0.8281, 0.5724, 0.9033], ["O", 0.5531, 0.8051, 0.7582], ["O", 0.537, 0.5049, 0.3502], ["O", 0.2245, 0.4667, 0.5017], ["Al", 0.5724, 0.7537, 0.417], ["O", 0.7827, 0.5161, 0.7169], ["O", 0.666, 0.6476, 0.7334], ["Al", 0.6123, 0.0077, 0.3795], ["O", 0.8259, 0.2889, 0.6865], ["Al", 0.0718, 0.8258, 0.379], ["O", 0.5898, 0.9851, 0.5232], ["O", 0.2814, 0.3167, 0.4056], ["Zr", 0.5826, 0.5476, 0.4882], ["O", 0.7651, 0.7285, 0.829], ["O", 0.324, 0.9467, 0.461], ["O", 0.9107, 0.8853, 0.2443], ["O", 0.8499, 0.3014, 0.4194], ["O", 0.4213, 0.2057, 0.3567], ["O", 0.9653, 0.0601, 0.5861], ["Al", 0.993, 0.2008, 0.5501], ["O", 0.0719, 0.3344, 0.4197], ["Zr", 0.5287, 0.9938, 0.7905], ["O", 0.6919, 0.8587, 0.5644], ["O", 0.0729, 0.0235, 0.6646], ["Zr", 0.0363, 0.1302, 0.7367], ["O", 0.0411, 0.8229, 0.4547], ["O", 0.375, 0.1486, 0.5676], ["O", 0.5703, 0.8779, 0.8508], ["Al", 0.1822, 0.9472, 0.4893], ["O", 0.9338, 0.6161, 0.8064], ["O", 0.8245, 0.4775, 0.4857], ["Al", 0.9289, 0.6432, 0.455], ["Al", 0.038, 0.7876, 0.5975], ["O", 0.4522, 0.3455, 0.7189], ["O", 0.9905, 0.0706, 0.4176], ["O", 0.8756, 0.1302, 0.4972], ["O", 0.9579, 0.6354, 0.388], ["Zr", 0.84, 0.2142, 0.8344], ["O", 0.9229, 0.3851, 0.8732], ["O", 0.2641, 0.5755, 0.5948], ["O", 0.7403, 0.0634, 0.7677], ["O", 0.028, 0.4972, 0.7423], ["O", 0.1946, 0.0998, 0.7508], ["Al", 0.9155, 0.183, 0.4274], ["O", 0.5372, 0.6023, 0.8988], ["Zr", 0.4754, 0.7994, 0.5694], ["O", 0.7205, 0.4206, 0.368], ["Al", 0.8911, 0.9536, 0.6413], ["Al", 0.8131, 0.4986, 0.5526], ["Al", 0.8326, 0.2869, 0.6178], ["O", 0.841, 0.0442, 0.8578], ["O", 0.6808, 0.7761, 0.3664], ["O", 0.1672, 0.2505, 0.547], ["Al", 0.6117, 0.2763, 0.8229], ["O", 0.1249, 0.9274, 0.5539], ["Zr", 0.1383, 0.6898, 0.7801], ["O", 0.702, 0.1149, 0.6185], ["Al", 0.7333, 0.0993, 0.6947], ["Zr", 0.6845, 0.3127, 0.4347], ["Al", 0.2493, 0.4448, 0.4333], ["Zr", 0.3305, 0.4483, 0.572], ["O", 0.1874, 0.3384, 0.7181], ["O", 0.7807, 0.0498, 0.3847], ["O", 0.4385, 0.3876, 0.5279], ["Zr", 0.7422, 0.8971, 0.8099], ["O", 0.8917, 0.7942, 0.6156], ["Zr", 0.5585, 0.1191, 0.5672], ["Al", 0.3708, 0.1715, 0.7399], ["O", 0.27, 0.7196, 0.7137], ["O", 0.5062, 0.6309, 0.5462], ["O", 0.1806, 0.0112, 0.3831], ["Al", 0.5692, 0.7159, 0.6989], ["Zr", 0.8626, 0.7185, 0.7636], ["O", 0.0079, 0.2591, 0.7856], ["O", 0.4921, 0.8484, 0.4088], ["Zr", 0.1882, 0.1215, 0.5941], ["Al", 0.4159, 0.2338, 0.5044], ["O", 0.0921, 0.8233, 0.3034], ["Al", 0.8091, 0.4472, 0.3063], ["O", 0.9872, 0.6213, 0.5696], ["O", 0.716, 0.5788, 0.5513], ["O", 0.484, 0.786, 0.6461], ["O", 0.8198, 0.6112, 0.294], ["O", 0.7244, 0.8259, 0.6642], ["Al", 0.8355, 0.921, 0.3938], ["O", 0.4734, 0.1535, 0.7852], ["Al", 0.9418, 0.5452, 0.8687], ["O", 0.0694, 0.8113, 0.7443], ["Al", 0.6171, 0.476, 0.7372], ["Zr", 0.3714, 0.0287, 0.3821], ["O", 0.6328, 0.1353, 0.8492], ["Zr", 0.291, 0.7519, 0.4395], ["O", 0.9158, 0.8347, 0.3574], ["Al", 0.3738, 0.6864, 0.7594], ["O", 0.7191, 0.8623, 0.4569], ["O", 0.6192, 0.4402, 0.8034], ["Zr", 0.023, 0.4799, 0.3907], ["O", 0.4068, 0.5765, 0.7206], ["O", 0.1201, 0.665, 0.865], ["Zr", 0.1341, 0.5574, 0.5398], ["Al", 0.8517, 0.4136, 0.7332], ["O", 0.1573, 0.8375, 0.6478], ["O", 0.5079, 0.9974, 0.3256], ["Al", 0.3586, 0.4205, 0.6889], ["O", 0.5134, 0.5515, 0.6417], ["Zr", 0.6778, 0.6932, 0.6021], ["O", 0.3343, 0.0437, 0.6933], ["O", 0.9775, 0.3373, 0.5766], ["O", 0.5794, 0.3293, 0.885], ["O", 0.2364, 0.5642, 0.7957], ["O", 0.2909, 0.312, 0.6319], ["O", 0.5237, 0.3678, 0.4435], ["Al", 0.1671, 0.1381, 0.4167], ["Al", 0.1259, 0.4203, 0.7594], ["Al", 0.9289, 0.789, 0.2891], ["O", 0.5679, 0.2236, 0.5027], ["O", 0.7373, 0.3463, 0.5861], ["O", 0.9617, 0.4536, 0.3203], ["Al", 0.4433, 0.3547, 0.3815], ["O", 0.3422, 0.8353, 0.796], ["O", 0.8848, 0.0839, 0.6828], ["O", 0.4142, 0.9366, 0.5947], ["O", 0.5744, 0.1181, 0.4123], ["O", 0.4631, 0.5932, 0.4425], ["Zr", 0.663, 0.5471, 0.8722], ["Al", 0.7336, 0.966, 0.5104], ["O", 0.7097, 0.321, 0.2635], ["O", 0.7573, 0.6351, 0.443], ["Al", 0.1537, 0.9469, 0.6998], ["O", 0.2301, 0.8164, 0.378], ["O", 0.2363, 0.5742, 0.3982], ["O", 0.5504, 0.0172, 0.7076], ["O", 0.9035, 0.9243, 0.7613], ["O", 0.309, 0.7359, 0.5185], ["Zr", 0.7281, 0.6155, 0.3638], ["O", 0.0836, 0.6088, 0.4658], ["H", 0.8335, 0.8624, 0.2233], ["H", 0.1336, 0.773, 0.2921], ["H", 0.5483, 0.0699, 0.3006], ["H", 0.6324, 0.3205, 0.249], ["H", 0.5962, 0.9325, 0.8818], ["H", 0.5064, 0.6646, 0.8912], ["H", 0.1876, 0.6503, 0.8809], ["H", 0.5857, 0.2864, 0.916]]}, "definitions": "The barrier for holes is the channel's valence edge less the insulator's, and that for electrons is the insulator's conduction edge less the channel's. By our own rule, the glass's valence edge passes over one filled level for every 20 anions, which in oxides usually puts it 0.2 to 0.7 eV under the highest, and with nitrogen can put it further. Its conduction edge passes over up to as many empty levels that are spread over fewer than ten atoms.", "run_times": ["r²SCAN and HSE06 on the channel in our DFT code, 2 runs (3 to 12 atoms): 10 to 58 s each on 16 vCPUs (AMD EPYC).", "melt, quench and vibrations of the glass with PET-MAD, 6 runs (108 atoms): 985 to 3,198 s each on 4 vCPUs (AMD EPYC, Intel Xeon).", "r²SCAN relaxation of the glass in our DFT code, 6 runs (108 atoms): 69 to 282 s each on 16 vCPUs (AMD EPYC, Intel Xeon).", "levels of the glass in our DFT code, once with HSE06 and twice with dielectric-dependent PBE0, 6 runs (108 atoms): 236 to 320 s each on 16 vCPUs (AMD EPYC).", "melt and quench of the film with PET-MAD, 16 runs (147 atoms): 2,376 to 3,524 s each on 4 vCPUs (AMD EPYC).", "relaxation of the sheet on the film with PET-MAD and D3, 16 runs (183 atoms): 466 to 1,079 s each on 4 vCPUs (AMD EPYC).", "r²SCAN+rVV10 relaxation of the stack in our DFT code, 16 runs (183 atoms): 92 to 202 s each on 16 vCPUs (AMD EPYC, Intel Xeon)."]}